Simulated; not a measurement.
{"formula": "Pd3Pt3Ga2", "space_group": "Pmmm", "property": "orbital make-up of the electronic states", "method": {"name": "r²SCAN, with Löwdin's projections of the states", "program": "our DFT code", "known_error": "In our tests on 61 crystals, our DFT code and VASP agreed within 0.05 eV on a centre and 1 point on a share nine times in ten, but another choice of orbitals often changes a share by 10 to 60% of itself, and typically moves a centre by 0.1 eV, or by 0.3 for an early metal's d and 0.7 for a metal's p."}, "notes": ["Our DFT code projects the states on free atoms' orbitals, made orthogonal by Löwdin's method, and our own script averages over energy, so counts and shares are approximate.", "A shell's centre is the mean energy of the middle 80% of its filled states, over all its element's atoms, and its marks are the means around their 10% and 90% points. Its count includes its share of the bonds, so a formally empty shell has one too.", "Energies are from the Fermi level, and states are counted down to −12 eV, or −17 for Ga 4s and Ga 4p. A shell may have gaps between its marks, so its centre is a mean and needn't be a level. Weight in a distant band can pull a mark far out, and the centre too.", "Densities of states are of both spins, and are converged to about 5%, except beside narrow peaks and in dips. Those at the Fermi level are averaged over about 0.1 eV, so beside a steep edge they take in its tail.", "The rest of the states lies in shells that aren't named, such as most elements' outer s, or in no orbital, as between the atoms. Most metals' empty p shells aren't projected on, so their neighbours' counts and shares take in part of that weight.", "These states are calculated without spin–orbit coupling, which would split Pt 5d."], "structure": {"cell": {"a": 3.868, "b": 3.901, "c": 7.839}, "sites": [["Pd", "1a", 0, 0, 0], ["Pd", "1c", 0, 0, 0.5], ["Pd", "1f", 0.5, 0.5, 0], ["Pt", "1h", 0.5, 0.5, 0.5], ["Pt", "2s", 0.5, 0, 0.2499], ["Ga", "2r", 0, 0.5, 0.2482]], "relaxed_in": "r²SCAN", "starting_structure": "a calculated one from the Alexandria database"}, "values": {"filled_shells": {"Pd 4d": {"electrons_per_atom": 9.2, "centre_eV": -2.91, "lower_mark_eV": -5.2, "upper_mark_eV": -0.9}, "Pt 5d": {"electrons_per_atom": 9.0, "centre_eV": -3.14, "lower_mark_eV": -5.4, "upper_mark_eV": -0.9}, "Ga 4s": {"electrons_per_atom": 1.2, "centre_eV": -6.56, "lower_mark_eV": -9.0, "upper_mark_eV": -0.5}, "Ga 4p": {"electrons_per_atom": 2.0, "centre_eV": -4.37, "lower_mark_eV": -6.9, "upper_mark_eV": -1.5}}, "states_at_the_fermi_level_per_eV_per_atom": 0.87, "mean_states_per_eV_per_atom_in_ranges_from_the_fermi_level": {"−1.5 to 0 eV": 1.08, "−0.3 to 0 eV": 0.94, "0 to 0.3 eV": 0.63, "0 to 1.5 eV": 0.25}, "shares_at_the_fermi_level_percent": {"Pt 5d": 41, "Pd 4d": 41, "Ga 4s": 6, "Ga 4p": 4, "the rest": 9}, "states_at_the_fermi_level_per_eV_per_atom_of_its_element": {"Pd 4d": 0.95, "Pt 5d": 0.95, "Ga 4s": 0.2, "Ga 4p": 0.13}}, "ground_state": {"method": "r²SCAN", "program": "our DFT code", "energy_above_hull_meV_per_atom": 41, "magnetic_order": "none"}, "notes_on_the_results": {"notes": ["Within 1.5 eV of the Fermi level the density of states, per eV and atom and averaged over about 0.1 eV, is highest (1.66) at the lower end of that range. Within 1.5 eV of the Fermi level it is lowest (0.065) at +0.75 eV."]}, "run_times": {"this_property": ["Our DFT code, r²SCAN single point with density of states (8 atoms, 405 k-points, 2,601-point k-mesh for the density of states): 21 s on 16 vCPUs (AMD EPYC)."]}}